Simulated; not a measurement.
{"subject": "2H-MoSe₂ with Ta on 3.12% of the Mo sites (5.0×10²⁰ cm⁻³)", "series": ["Dopants on 3.12% of the Mo sites of 2H-MoSe₂ (5.0×10²⁰ cm⁻³)", "Ta on Mo in 2H-MoSe₂"], "host": {"name": "2H-MoSe₂", "space_group": "P6_3/mmc", "conventional_vectors_ang": {"a": [3.305, 0.0, 0.0], "b": [-1.653, 2.863, 0.0], "c": [0.0, 0.0, 13.093]}, "about": "Its lattice was relaxed beforehand in our DFT code, with r²SCAN+rVV10. It's the bulk layered crystal, and not a monolayer. Where the cell has several layers, only one holds a dopant.", "conduction_edge_at": "0.54 of the way from Γ to K", "valence_edge_at": "Γ"}, "cell": {"about": "One neutral dopant in a periodic cell with the undoped lattice, so the dopants form an ordered array, all of them substitutional, with no pairs, clusters or compensating defects. It doesn't show whether so much can be dissolved, or how much of it would be active in a real sample. In particular, one neutral dopant can't form a negative DX centre by taking another's electron.", "formula": "Mo31Se64Ta", "nearest_dopants_apart_ang": 13.1, "vectors_ang": [[0.0, 0.0, -13.093], [6.611, -11.45, 0.0], [-13.221, 0.0, 0.0]]}, "structure": {"method": "r²SCAN+rVV10 in VASP 6.6.1 (our patched build), on a k-mesh of 3×3×3, through Γ, with our own optimiser. PBEsol first relaxed 6 starts with no symmetry in a cell of 72 atoms: the dopant on its site, with its neighbours moved out or in, with a bond broken in either of two ways, and shaken. r²SCAN+rVV10 then relaxed the lowest few there, each with the symmetry that it nearly had, and the best once more with no symmetry and a bond stretched. The lowest, and up to three others that might be lower at this concentration, were then relaxed in this cell. A form with less symmetry is taken only if it's lower by about 0.03 eV. In r²SCAN+rVV10, a dopant whose valence differs from the replaced atom's began with a moment, and unless one is given lost it, or was lower without it. A hybrid's own relaxation, which wasn't run, might trap a carrier that this leaves free.", "site": "Mo site, beside 6 Se", "point_group": "-6m2", "keeps_the_site's_symmetry": true, "dopant's_move_ang": 0.0, "bonds_ang": ["Se 2.563", "Se 2.563", "Se 2.563", "Se 2.563", "Se 2.563", "Se 2.563"], "the_replaced_atom's_bonds_ang": ["Se 2.530", "Se 2.530", "Se 2.530", "Se 2.530", "Se 2.530", "Se 2.530"], "atoms_near_the_dopant_ang": ["Ta 0.000 0.000 0.000", "Se 1.681 -0.971 1.673", "Se 1.681 -0.971 -1.673", "Se -1.681 -0.971 1.673", "Se -1.681 -0.971 -1.673", "Se 0.000 1.942 1.673", "Se 0.000 1.942 -1.673", "Mo 1.666 -2.879 0.000", "Mo -1.666 -2.879 0.000", "Mo -1.660 2.882 0.000", "Mo 1.661 2.882 0.000", "Mo -3.327 -0.003 0.000", "Mo 3.326 -0.003 0.000", "Se 0.000 -3.817 1.655", "Se 0.000 -3.817 -1.655", "Se -3.305 1.908 1.655", "Se -3.305 1.908 -1.655", "Se 3.305 1.908 1.655", "Se 3.305 1.908 -1.655"]}, "lattice_strain": {"method": "r²SCAN+rVV10 in VASP 6.6.1 (our patched build): the doped cell's stress, less the undoped cell's and corrected for the plane waves' cutoff and the forces left on its atoms, over the host's stiffness. This is the strain that would free the cell, to first order, averaged over the dopant's orientations. It includes the free carriers' own effect. The bands below are at the undoped lattice, and the gap's further change is the undoped host's under this strain, in r²SCAN+rVV10.", "known_error": "Against measured lattices, for 17 dopants in Si, Ge, diamond, GaAs, GaSb and two oxides, the median error in the strain over the dopants' density was 0.25 Å³, or 9%, with every sign right, which passed our check. In those oxides, Nb's in SrTiO₃ was 1% too large, and Sn's in In₂O₃ 37% too small. It has no layered host. ", "mean_linear_strain_percent": -0.031, "by_axis_percent": {"across c": 0.252, "along c": -0.598}, "linear_strain_over_the_dopants'_density_ang3": -0.62, "gap's_further_change_eV": -0.034}, "bands": {"method": "Each method is a self-consistent run in VASP 6.6.1 (our patched build) on the structure above, with a Gaussian smearing of 0.08 eV and no spin–orbit coupling. Our own script unfolds its orbitals by projecting them on the host's Bloch states. A doped cell's band edge is where most of the weight of the host's edge state has gone, so the dopant's own states may lie in the gap beyond it. Where the dopant splits degenerate states, an edge or valley is the mean of those that fold onto one k-point of the cell. Changes are from the same cell with no dopant, and an edge's own shift is against the mean potential at the cores of the host's atoms beyond the dopant's neighbours. A share on an atom is that of the weight within all the atoms' spheres. Carriers count as free where over half of their orbital (or 35%, if that gives a whole number of them) lies on the host's few states nearest the edge, or nearly all on its nearest dozen, and the edge itself holds some. Two filled orbitals that share one such state evenly count as one. The plane waves reach 330 eV, with the PAW files Mo_sv, Se_GW and Ta_pv. The undoped host's Fermi surface for that many carriers comes from fine k-meshes of its primitive cell, in the same method, at 0 K, and gives the rigid bands' values. The unfolded band's shift and slope at 2 pairs of k-points then give the values with the dopant, and those with the same carriers in a uniform background in its place. Those points lie away from the array's Bragg planes, on HSE06's surface for the nearest of 0.5, 1, 2 or 3 carriers in the cell. An ordered array also slows an orbital just by mixing in the host's states that it folds nearby, as a random alloy wouldn't. So the slope is divided by that which the same mixture of up to 14 of the nearest would have in the rigid bands. The Fermi level and the edges keep the array's repulsion between those states, except among nearly level ones, whose mean is taken. The optical mass is ne²/ε₀ωp², with ωp unscreened, so a measured plasma edge lies lower by about √ε∞. It has no enhancement by phonons. None of these functionals has the carriers' dynamical screening, which narrows a real doped crystal's gap, and only the hybrid has part of their exchange.", "known_error": "The masses missed our check against measured plasma energies: for 10 pairs of host and dopant, HSE06's median error was 32%, and the meta-GGAs' 19 to 34%. In HSE06, Mo in In₂O₃ got no mass, and counts as a miss. P in Ge was within 1%, Sn in In₂O₃ about 10% too light, C in GaAs 45% too heavy, and Nb in SrTiO₃ 65% too light. Two labs' masses for Al in ZnO themselves differ by a factor of 1.8. The rise of the absorption edge, or of the Fermi level over the valence edge, missed our check: for 10 donors in oxides and GaN, HSE06's was always above the measured one, by a median of 0.24 eV, or 82%, and the meta-GGAs' by 0.23 to 0.29 eV. It had the right order in 39 of the 41 pairs of one lab's samples that differ by over 0.05 eV. The gap's narrowing by carriers missed our check: for Si in β-Ga₂O₃ and Zn in GaAs, HSE06 gave only about 12% of that inferred from measurements, and the meta-GGAs about 5%. In our tests on F in ZnO and Al in Si, a cutoff of 620 eV with finer grids moved the meta-GGAs' change of gap, Fermi level and mass by at most 1%. For Al in 54 atoms of Si, a finer k-mesh moved HSE06's by 3%, 1% and under 1%. The array's shape matters. For 147 dopants in two shapes of cell, scaled to one concentration, r²SCAN's change of gap differed by a median of 0.012 eV (28% of it), and for one in ten by over 0.04 eV, or more than its own size. Between two shapes of cell, for 120 donors and acceptors in r²SCAN, the dopant's effect on the Fermi level differed by a median of 0.006 eV (2% of its depth), and for one in ten by over 0.04 eV (9%). Its effect on the mass differed by under 4% of the mass for nine in ten. ", "r²SCAN, a meta-GGA": {"k_mesh": "4×4×4, shifted off Γ", "spin": "It was run without spin.", "outcome": "Each dopant gives 1 free hole to the host's valence band, or 5.0×10²⁰ cm⁻³.", "undoped_gap_eV": 0.998, "gap_change_eV": -0.025, "conduction_edge": {"shift_eV": 0.027, "weight_kept_percent": 98, "on_the_dopant_percent": 0.5}, "valence_edge": {"shift_eV": 0.052, "weight_kept_percent": 96, "on_the_dopant_percent": 2.5}, "next_valleys": [{"band": "conduction", "at": "0.25 of the way from K to H", "from_the_edge_when_undoped_eV": 0.179, "change_eV": 0.001}, {"band": "valence", "at": "K", "from_the_edge_when_undoped_eV": 0.323, "change_eV": -0.061}], "free_holes": {"with_the_dopant": {"fermi_level_below_the_valence_edge_eV": 0.209, "fermi_level_below_the_conduction_edge_eV": 1.182, "optical_mass_in_electron_masses": 0.993, "unscreened_plasma_energy_eV": 0.837}, "undoped_in_a_uniform_background": {"gap_change_eV": 0.007, "fermi_level_below_the_valence_edge_eV": 0.239, "optical_mass_in_electron_masses": 0.961, "unscreened_plasma_energy_eV": 0.851}, "undoped_with_rigid_bands": {"fermi_level_below_the_valence_edge_eV": 0.24, "optical_mass_in_electron_masses": 0.957, "optical_mass_by_axis": {"across c": 0.868}, "unscreened_plasma_energy_eV": 0.853, "states_at_the_fermi_level_per_eV_cm3": 3.3e+21}, "rigid_bands'_change_with_spin_orbit_coupling": {"fermi_level's_depth_eV": 0.002, "optical_mass_percent": 0}}, "band_at_the_fermi_surface": {"slope_over_the_undoped_band's": 0.96, "at_each_pair_of_k_points": [0.96, 0.96], "with_only_the_seven_nearest_put_down_to_the_array": 0.93, "with_the_array's_own_slowing": 0.77, "weight_kept_percent": 77, "on_the_dopant_percent": 5.1, "mostly_in_its_shell": "d", "on_the_replaced_atom_when_undoped_percent": 2.2}}, "TASK, a meta-GGA made for band gaps": {"k_mesh": "4×4×4, shifted off Γ", "spin": "It was run without spin.", "outcome": "Each dopant gives 1 free hole to the host's valence band, or 5.0×10²⁰ cm⁻³.", "undoped_gap_eV": 1.223, "gap_change_eV": -0.037, "conduction_edge": {"shift_eV": 0.024, "weight_kept_percent": 97, "on_the_dopant_percent": 0.3}, "valence_edge": {"shift_eV": 0.061, "weight_kept_percent": 95, "on_the_dopant_percent": 2.7}, "next_valleys": [{"band": "conduction", "at": "0.25 of the way from K to H", "from_the_edge_when_undoped_eV": 0.033, "change_eV": 0.006}, {"band": "valence", "at": "K", "from_the_edge_when_undoped_eV": 0.33, "change_eV": -0.065}], "free_holes": {"with_the_dopant": {"fermi_level_below_the_valence_edge_eV": 0.217, "fermi_level_below_the_conduction_edge_eV": 1.403, "optical_mass_in_electron_masses": 0.944, "unscreened_plasma_energy_eV": 0.858}, "undoped_in_a_uniform_background": {"gap_change_eV": 0.005, "fermi_level_below_the_valence_edge_eV": 0.253, "optical_mass_in_electron_masses": 0.913, "unscreened_plasma_energy_eV": 0.873}, "undoped_with_rigid_bands": {"fermi_level_below_the_valence_edge_eV": 0.254, "optical_mass_in_electron_masses": 0.91, "optical_mass_by_axis": {"across c": 0.832, "along c": 1.12}, "unscreened_plasma_energy_eV": 0.874, "states_at_the_fermi_level_per_eV_cm3": 3.1e+21}}, "band_at_the_fermi_surface": {"slope_over_the_undoped_band's": 0.96, "at_each_pair_of_k_points": [0.96, 0.96], "with_only_the_seven_nearest_put_down_to_the_array": 0.93, "with_the_array's_own_slowing": 0.74, "weight_kept_percent": 74, "on_the_dopant_percent": 5.7, "mostly_in_its_shell": "d", "on_the_replaced_atom_when_undoped_percent": 2.2}}, "LAK, a meta-GGA made for gaps and bonding": {"k_mesh": "4×4×4, shifted off Γ", "spin": "It was run without spin.", "outcome": "Each dopant gives 1 free hole to the host's valence band, or 5.0×10²⁰ cm⁻³.", "undoped_gap_eV": 1.063, "gap_change_eV": -0.03, "conduction_edge": {"shift_eV": 0.027, "weight_kept_percent": 98, "on_the_dopant_percent": 0.4}, "valence_edge": {"shift_eV": 0.058, "weight_kept_percent": 96, "on_the_dopant_percent": 2.4}, "next_valleys": [{"band": "conduction", "at": "0.25 of the way from K to H", "from_the_edge_when_undoped_eV": 0.172, "change_eV": 0.002}, {"band": "valence", "at": "K", "from_the_edge_when_undoped_eV": 0.315, "change_eV": -0.055}], "free_holes": {"with_the_dopant": {"fermi_level_below_the_valence_edge_eV": 0.212, "fermi_level_below_the_conduction_edge_eV": 1.244, "optical_mass_in_electron_masses": 0.985, "unscreened_plasma_energy_eV": 0.84}, "undoped_in_a_uniform_background": {"gap_change_eV": 0.002, "fermi_level_below_the_valence_edge_eV": 0.243, "optical_mass_in_electron_masses": 0.949, "unscreened_plasma_energy_eV": 0.856}, "undoped_with_rigid_bands": {"fermi_level_below_the_valence_edge_eV": 0.244, "optical_mass_in_electron_masses": 0.948, "optical_mass_by_axis": {"across c": 0.871, "along c": 1.15}, "unscreened_plasma_energy_eV": 0.857, "states_at_the_fermi_level_per_eV_cm3": 3.2e+21}}, "band_at_the_fermi_surface": {"slope_over_the_undoped_band's": 0.96, "at_each_pair_of_k_points": [0.96, 0.96], "with_only_the_seven_nearest_put_down_to_the_array": 0.93, "with_the_array's_own_slowing": 0.76, "weight_kept_percent": 76, "on_the_dopant_percent": 5.1, "mostly_in_its_shell": "d", "on_the_replaced_atom_when_undoped_percent": 2.2}}, "no_result": {"HSE06": "It wasn't run in this cell."}}, "run_times": ["PBEsol relaxation of a doped cell in VASP, 6 runs (72 atoms): 546 to 1,837 s each on 16 vCPUs (AMD EPYC).", "r²SCAN+rVV10 relaxation of a doped cell in VASP, 3 runs (72 to 96 atoms): 885 to 2,893 s each on 32 vCPUs (AMD EPYC, Intel Xeon).", "r²SCAN bands of the doped cell in VASP (96 atoms): 2,031 s on 32 vCPUs (Intel Xeon).", "r²SCAN+rVV10 stress of the doped cell in VASP (96 atoms): 1,837 s on 32 vCPUs (AMD EPYC).", "r²SCAN+rVV10 stress of the undoped cell in VASP (96 atoms): 1,075 s on 32 vCPUs (Intel Xeon).", "r²SCAN bands of the undoped cell in VASP (96 atoms): 1,536 s on 32 vCPUs (Intel Xeon).", "r²SCAN bands of the undoped cell with carriers in a uniform background in VASP (96 atoms): 1,561 s on 32 vCPUs (AMD EPYC).", "TASK bands of the doped cell in VASP (96 atoms): 1,798 s on 32 vCPUs (AMD EPYC).", "TASK bands of the undoped cell in VASP (96 atoms): 1,560 s on 32 vCPUs (AMD EPYC).", "TASK bands of the undoped cell with carriers in a uniform background in VASP (96 atoms): 1,196 s on 32 vCPUs (AMD EPYC).", "LAK bands of the doped cell in VASP (96 atoms): 1,297 s on 32 vCPUs (AMD EPYC).", "LAK bands of the undoped cell in VASP (96 atoms): 1,553 s on 32 vCPUs (AMD EPYC).", "LAK bands of the undoped cell with carriers in a uniform background in VASP (96 atoms): 1,400 s on 32 vCPUs (Intel Xeon)."]}